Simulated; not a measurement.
{"subject": "A step of wet etching: the Si–O bond of SiF₃–OTi(OH)₃, attacked in water by F⁻, with 3 further water molecules", "context": "The cluster is a free molecule that stands for one site of a silicate of Ti, with no lattice to hold it. A metal starts with at most four neighbours here, fewer than it has in many solids, and so may react far more easily than its film. Its levels include its uptake of water, which is taken to be fast, so they aren't like for like with a nonmetal's. It can take up only the case's own few waters, which it shares with any second metal, so it may still have too few. The etchant is met in ammonium fluoride and buffered HF. Clusters and etchants are crossed systematically, so this needn't be a workable etch, and one step's rate isn't a film's etch rate.", "cluster_smiles": "[OH][Ti]([OH])([OH])[O:2][Si:1](F)(F)F", "etchant_smiles": "[F-:3]", "numbered_atoms": "1 is the centre, 2 leaves it, and 3 or an atom like it attacks. Protons on N, O, S and halogens are free to move, so the names are of the starting forms.", "total_charge": -1, "method": {"search": "A learned potential (OrbMol-v2), with a correction for the solvent that we fitted to DFT, searched at random for the complexes, intermediates and saddles, with protons passing directly or by way of the other molecules. It kept only paths on which the named etchant breaks the named bond, though a water may bind the centre too, and which leave the cluster's other bonds whole. So an attack by another of the molecules, on another bond or on a capping group may be faster. It also left out structures with a further bridge to a metal, which can be much lower. Most of that search ran on a quicker network that we taught to copy the potential, which then refined the lowest. A second search tried more of the waters on each metal, and other ways of sharing them and their protons, at the minima and saddles of the likelier paths, and a third did so again at those that then seemed to decide the barrier. DFT converged those that seemed clearly lower, and ωB97M-V chose among them. B3LYP-D4 binds each of a metal's ligands about 10 kJ/mol more weakly than ωB97M-V. That, and its liking for H₃O⁺, were then allowed for in choosing those forms, the paths and the side wells. All structures are closed shells, so no path by way of radicals, or of the solid's own electrons and holes, was searched.", "structures_and_vibrations": "B3LYP-D4 in PySCF, in a C-PCM continuum of water with SMD's radii (but at least 2 Å for metals), then converged the lowest candidates, followed each saddle downhill to both its ends by relaxations in short steps, and gave the vibrations, by differences of its forces. Its basis is def2-SVP on H to F, and def2-TZVP on heavier atoms without the main groups' f functions, with diffuse functions on N, chalcogens and halogens. Every structure, vibration and energy here is from DFT or beyond. ", "energies": "Final energies are single points by PySCF, in the def2-TZVPD basis with density fitting, in SMD's continuum of water at 25 °C, with SMD18's radii for Br and I and at least 2 Å for each metal. Elements past Kr have def2's scalar-relativistic core potentials, and there is no other relativity, no spin–orbit coupling and no counterpoise correction. The second continuum is C-PCM, with 1.2 times the van der Waals radii (1.32 Å for H, and at least 2.4 Å for metals) and no surface tensions. The values in a vacuum are on the same structures. There most ions with two or more negative charges don't bind their last electrons, which only the basis holds in. CCSD(T) is a composite estimate of its basis limit in a vacuum, with ωB97M-V's solvation energy added: Hartree–Fock in quadruple zeta, MP2's correlation extrapolated from triple and quadruple zeta (both by PySCF), and Psi4's DLPNO-CCSD(T) less its local MP2 in triple zeta, with its normal cut-offs, but for a tight one on pairs and looser ones on triples. The bases are jun-cc-pV(n+d)Z for H, B to F and Al to Cl, cc-pwCVnZ for the d block, and aug-cc-pwCVnZ less its highest diffuse shell for the heavier p block, with core potentials from Cu on. The d block's outer cores and the heavier p block's d shells are correlated, and other cores are frozen. On 14 small reactions of ours, the local approximation was 0.014 eV (0.6% of their mean size) from canonical CCSD(T) on average, and at most 0.04 eV (3%), and bound every complex a little too weakly.", "charges_and_bond_orders": "Charges, Wiberg's bond orders (both in intrinsic atomic orbitals) and frontier levels are ωB97M-V's in SMD. Atoms are numbered by their lines in that point's own structure, and angles are in degrees.", "free_energies": "A free energy adds to each method's energy the zero-point and thermal terms of a rigid rotor and harmonic oscillator, with Grimme's free-rotor entropy for soft modes, at 1 mol/L. Each state is the lowest arrangement that was found for it, with no symmetry number or entropy of conformers, so values are for one bond. Changes of conformer and of hydrogen bonds, the moves of protons away from an intermediate's centre or within the reactants' and products' complexes, and a metal's uptake of water are all taken to be fast.", "barriers_and_rates": "The barrier is the largest rise in free energy along the path, from the separate reactants, their complex, or any intermediate that is reached before that rise's top. B3LYP-D4, with estimated thermal terms, judges which minima off the path are so reached. But where such a minimum seemed deep enough to raise the barrier, and its way in lay within about 30 kJ/mol of that top, ωB97M-V at 25 °C settles it for all methods. Every method's barrier is along the path that is lowest by ωB97M-V, which needn't be its own lowest. Rates are Eyring's, with no tunnelling or recrossing. The continuum is that of pure water at 25 °C at every temperature, which is a rough stand-in for a hot or concentrated bath, and its own entropy is counted in the energy. Bringing molecules together costs a gas's entropy here, so a barrier from the separate reactants probably grows too fast with temperature, by roughly 15 kJ/mol in 100 K, and these rates give no reliable activation energy."}, "known_errors": "These calculations missed their check against measurements, in every method. On 31 measured rates of molecules in water, ωB97M-V's barriers are 13 kJ/mol (17%) off on average, which is over a hundredfold in rate. It orders 49 of 53 clearly different pairs of molecules' rates rightly, but its differences are about as far off as the measured ones are large. Against 19 etch rates of Si, Ge and their compounds, each taken as one site's barrier, it's 27 kJ/mol (30%) off, and orders only 16 of 21 clear pairs rightly, so it doesn't predict selectivities. Its 22 activation energies are 30 kJ/mol (51%) too low on average. No molecule tested an oxidation, fluoride's attack on Si, or any bond of Si or Ge but Si–O, and nothing tested HfO₂, ZrO₂, a low-k film or any III–V compound but AlN. For Si–O bonds, ωB97M-V's barriers are 13 kJ/mol (19%) too high on average for four methylsiloxanes with H₃O⁺ and OH⁻, but 30 (30%) too low against six etch rates of silica. In our own tests, three new searches in place of the one, with an earlier and less thorough way of following them up, moved 102 barriers by 4 kJ/mol (6%) on average, 13 of them by over 10, and by at most 26. Converging and vibrating the structures again in a triple-zeta basis on every atom moved 21 smaller cases' barriers by 1.2 kJ/mol (1.4%) on average, and by at most 4. The forces leave out the grid's response. Adding it, on a finer grid, moved 34 structures' free energies by 0.3 kJ/mol on average (0.4% of a typical barrier), and by at most 3.", "separate_reactants": {"about": "The zero of every level is the cluster alone at 1 mol/L, and the etchant together with its waters at 1 mol/L, each in the continuum. Its metal has taken up no more water there, so the other levels include any that it then binds.", "cluster": {"centre": "Si6", "centre's_charge": 2.13, "centre's_neighbours": [{"atoms": "Si6–O5", "group": "O(Ti), which leaves", "length_ang": 1.567, "bond_order": 0.87, "charge": -0.95, "hydrogen_bonds_accepted": 0}, {"atoms": "Si6–F7", "group": "F", "length_ang": 1.591, "bond_order": 0.65, "charge": -0.57, "hydrogen_bonds_accepted": 0, "angle_from_the_leaving_atom": 113}, {"atoms": "Si6–F8", "group": "F", "length_ang": 1.591, "bond_order": 0.65, "charge": -0.57, "hydrogen_bonds_accepted": 0, "angle_from_the_leaving_atom": 113}, {"atoms": "Si6–F9", "group": "F", "length_ang": 1.591, "bond_order": 0.65, "charge": -0.57, "hydrogen_bonds_accepted": 0, "angle_from_the_leaving_atom": 113}], "highest_filled_eV": -11.841, "lowest_empty_eV": 0.513, "imaginary_modes_counted_as_real_per_cm": ["33i", "23i"]}, "etchant_with_its_waters": {"molecules": "F⁻ + 3 H₂O", "highest_filled_eV": -11.043, "imaginary_modes_counted_as_real_per_cm": ["44i"]}}, "mechanism": "associative: the centre takes a new group, and the bond breaks afterwards", "lowest_path_found": [{"point": "the reactants' complex", "molecules": "SiTiH₇O₆F₃ + F⁻ + H₂O", "free_energy_at_25_C_kJ_per_mol": {"ωB97M-V": 3.1, "PBE0-D3(BJ)": 15.3, "r²SCAN-D4": 0.1, "LC-ωPBE-D3(BJ)": 9.7, "ωB97M-V in C-PCM": -1.3}, "energy_without_thermal_terms_by_ωB97M-V_kJ_per_mol": -92.6, "centre": "Si6", "centre's_charge": 2.08, "centre's_neighbours": [{"atoms": "Si6–O5", "group": "O(Ti), which leaves", "length_ang": 1.561, "bond_order": 0.94, "charge": -1.0, "hydrogen_bonds_accepted": 0}, {"atoms": "Si6–F7", "group": "F", "length_ang": 1.599, "bond_order": 0.63, "charge": -0.58, "hydrogen_bonds_accepted": 0, "angle_from_the_leaving_atom": 115}, {"atoms": "Si6–F8", "group": "F", "length_ang": 1.599, "bond_order": 0.63, "charge": -0.58, "hydrogen_bonds_accepted": 0, "angle_from_the_leaving_atom": 115}, {"atoms": "Si6–F9", "group": "F", "length_ang": 1.6, "bond_order": 0.63, "charge": -0.58, "hydrogen_bonds_accepted": 0, "angle_from_the_leaving_atom": 112}]}, {"point": "saddle 1", "what": "Between the two ends of its descents, Si6–F10 forms.", "unstable_mode_per_cm": "82i", "that_mode_mostly_changes": ["Si6–F10"], "free_energy_at_25_C_kJ_per_mol": {"ωB97M-V": 12.0, "PBE0-D3(BJ)": 26.7, "r²SCAN-D4": 4.5, "LC-ωPBE-D3(BJ)": 25.9, "ωB97M-V in C-PCM": 2.0}, "energy_without_thermal_terms_by_ωB97M-V_kJ_per_mol": -78.7, "centre": "Si6", "centre's_charge": 2.05, "centre's_neighbours": [{"atoms": "Si6–O5", "group": "O(Ti), which leaves", "length_ang": 1.569, "bond_order": 0.9, "charge": -0.98, "hydrogen_bonds_accepted": 0}, {"atoms": "Si6–F7", "group": "F", "length_ang": 1.601, "bond_order": 0.63, "charge": -0.58, "hydrogen_bonds_accepted": 0, "angle_from_the_leaving_atom": 119}, {"atoms": "Si6–F8", "group": "F", "length_ang": 1.626, "bond_order": 0.6, "charge": -0.6, "hydrogen_bonds_accepted": 0, "angle_from_the_leaving_atom": 106}, {"atoms": "Si6–F9", "group": "F", "length_ang": 1.601, "bond_order": 0.63, "charge": -0.58, "hydrogen_bonds_accepted": 0, "angle_from_the_leaving_atom": 119}, {"atoms": "Si6–F10", "group": "F", "length_ang": 2.487, "bond_order": 0.13, "charge": -0.68, "hydrogen_bonds_accepted": 2, "angle_from_the_leaving_atom": 82}]}, {"point": "intermediate 1", "what": "an adduct", "molecules": "SiTiH₃O₄F₄⁻ + 3 H₂O", "free_energy_at_25_C_kJ_per_mol": {"ωB97M-V": -22.6, "PBE0-D3(BJ)": -22.3, "r²SCAN-D4": -30.3, "LC-ωPBE-D3(BJ)": -15.6, "ωB97M-V in C-PCM": -30.7}, "energy_without_thermal_terms_by_ωB97M-V_kJ_per_mol": -108.8, "centre": "Si6", "centre's_charge": 2.04, "centre's_neighbours": [{"atoms": "Si6–O5", "group": "O(Ti), which leaves", "length_ang": 1.637, "bond_order": 0.72, "charge": -0.91, "hydrogen_bonds_accepted": 0}, {"atoms": "Si6–F7", "group": "F", "length_ang": 1.636, "bond_order": 0.59, "charge": -0.6, "hydrogen_bonds_accepted": 0, "angle_from_the_leaving_atom": 120}, {"atoms": "Si6–F8", "group": "F", "length_ang": 1.716, "bond_order": 0.49, "charge": -0.62, "hydrogen_bonds_accepted": 1, "angle_from_the_leaving_atom": 93}, {"atoms": "Si6–F9", "group": "F", "length_ang": 1.635, "bond_order": 0.6, "charge": -0.6, "hydrogen_bonds_accepted": 0, "angle_from_the_leaving_atom": 121}, {"atoms": "Si6–F10", "group": "F", "length_ang": 1.713, "bond_order": 0.5, "charge": -0.62, "hydrogen_bonds_accepted": 1, "angle_from_the_leaving_atom": 93}], "imaginary_modes_counted_as_real_per_cm": ["9i"]}, {"point": "saddle 2", "what": "Between the two ends of its descents, Si6–O13 forms.", "unstable_mode_per_cm": "88i", "that_mode_mostly_changes": ["Si6–O13"], "free_energy_at_25_C_kJ_per_mol": {"ωB97M-V": -0.6, "PBE0-D3(BJ)": 13.5, "r²SCAN-D4": -4.8, "LC-ωPBE-D3(BJ)": 13.5, "ωB97M-V in C-PCM": -11.4}, "energy_without_thermal_terms_by_ωB97M-V_kJ_per_mol": -94.2, "centre": "Si6", "centre's_charge": 2.01, "centre's_neighbours": [{"atoms": "Si6–O5", "group": "O(Ti), which leaves", "length_ang": 1.662, "bond_order": 0.69, "charge": -0.88, "hydrogen_bonds_accepted": 0}, {"atoms": "Si6–F7", "group": "F", "length_ang": 1.703, "bond_order": 0.51, "charge": -0.61, "hydrogen_bonds_accepted": 1, "angle_from_the_leaving_atom": 90}, {"atoms": "Si6–F8", "group": "F", "length_ang": 1.653, "bond_order": 0.57, "charge": -0.61, "hydrogen_bonds_accepted": 0, "angle_from_the_leaving_atom": 151}, {"atoms": "Si6–F9", "group": "F", "length_ang": 1.634, "bond_order": 0.58, "charge": -0.61, "hydrogen_bonds_accepted": 0, "angle_from_the_leaving_atom": 106}, {"atoms": "Si6–F10", "group": "F", "length_ang": 1.71, "bond_order": 0.5, "charge": -0.61, "hydrogen_bonds_accepted": 1, "angle_from_the_leaving_atom": 90}, {"atoms": "Si6–O13", "group": "OH₂", "length_ang": 2.81, "bond_order": 0.08, "charge": -0.79, "hydrogen_bonds_accepted": 0, "angle_from_the_leaving_atom": 78}]}, {"point": "intermediate 2", "what": "an adduct", "molecules": "SiTiH₅O₅F₄⁻ + 2 H₂O", "free_energy_at_25_C_kJ_per_mol": {"ωB97M-V": -18.6, "PBE0-D3(BJ)": -11.8, "r²SCAN-D4": -24.1, "LC-ωPBE-D3(BJ)": -13.2, "ωB97M-V in C-PCM": -27.0}, "energy_without_thermal_terms_by_ωB97M-V_kJ_per_mol": -113.4, "centre": "Si6", "centre's_charge": 1.97, "centre's_neighbours": [{"atoms": "Si6–O5", "group": "O(Ti), which leaves", "length_ang": 1.769, "bond_order": 0.53, "charge": -0.77, "hydrogen_bonds_accepted": 0}, {"atoms": "Si6–F7", "group": "F", "length_ang": 1.693, "bond_order": 0.5, "charge": -0.65, "hydrogen_bonds_accepted": 0, "angle_from_the_leaving_atom": 90}, {"atoms": "Si6–F8", "group": "F", "length_ang": 1.687, "bond_order": 0.52, "charge": -0.65, "hydrogen_bonds_accepted": 0, "angle_from_the_leaving_atom": 91}, {"atoms": "Si6–F9", "group": "F", "length_ang": 1.693, "bond_order": 0.5, "charge": -0.65, "hydrogen_bonds_accepted": 0, "angle_from_the_leaving_atom": 90}, {"atoms": "Si6–F10", "group": "F", "length_ang": 1.697, "bond_order": 0.51, "charge": -0.65, "hydrogen_bonds_accepted": 0, "angle_from_the_leaving_atom": 177}, {"atoms": "Si6–O13", "group": "OH₂", "length_ang": 1.891, "bond_order": 0.4, "charge": -0.72, "hydrogen_bonds_accepted": 0, "angle_from_the_leaving_atom": 89}]}, {"point": "saddle 3", "what": "Between the two ends of its descents, H19 moves from O12 to O1.", "unstable_mode_per_cm": "685i", "that_mode_mostly_changes": ["O1–H19", "O12–H19"], "free_energy_at_25_C_kJ_per_mol": {"ωB97M-V": -12.3, "PBE0-D3(BJ)": -2.3, "r²SCAN-D4": -22.7, "LC-ωPBE-D3(BJ)": -7.2, "ωB97M-V in C-PCM": -22.2}, "energy_without_thermal_terms_by_ωB97M-V_kJ_per_mol": -97.9, "centre": "Si6", "centre's_charge": 1.96, "centre's_neighbours": [{"atoms": "Si6–O5", "group": "O(Ti), which leaves", "length_ang": 1.756, "bond_order": 0.54, "charge": -0.81, "hydrogen_bonds_accepted": 0}, {"atoms": "Si6–F7", "group": "F", "length_ang": 1.7, "bond_order": 0.51, "charge": -0.65, "hydrogen_bonds_accepted": 0, "angle_from_the_leaving_atom": 178}, {"atoms": "Si6–F8", "group": "F", "length_ang": 1.7, "bond_order": 0.5, "charge": -0.66, "hydrogen_bonds_accepted": 0, "angle_from_the_leaving_atom": 90}, {"atoms": "Si6–F9", "group": "F", "length_ang": 1.71, "bond_order": 0.49, "charge": -0.66, "hydrogen_bonds_accepted": 0, "angle_from_the_leaving_atom": 91}, {"atoms": "Si6–F10", "group": "F", "length_ang": 1.723, "bond_order": 0.48, "charge": -0.61, "hydrogen_bonds_accepted": 1, "angle_from_the_leaving_atom": 91}, {"atoms": "Si6–O12", "group": "OH₂", "length_ang": 1.839, "bond_order": 0.46, "charge": -0.78, "hydrogen_bonds_accepted": 0, "angle_from_the_leaving_atom": 88}], "other_changing_bonds": [{"atoms": "O1–H19", "length_ang": 1.217, "bond_order": 0.41}, {"atoms": "O12–H19", "length_ang": 1.198, "bond_order": 0.43}]}, {"point": "intermediate 3", "what": "an adduct", "molecules": "SiTiH₉O₇F₄⁻", "free_energy_at_25_C_kJ_per_mol": {"ωB97M-V": -19.7, "PBE0-D3(BJ)": 2.5, "r²SCAN-D4": -21.6, "LC-ωPBE-D3(BJ)": -9.4, "ωB97M-V in C-PCM": -26.2}, "energy_without_thermal_terms_by_ωB97M-V_kJ_per_mol": -118.4, "centre": "Si6", "centre's_charge": 1.95, "centre's_neighbours": [{"atoms": "Si6–O5", "group": "O(Ti), which leaves", "length_ang": 1.787, "bond_order": 0.51, "charge": -0.74, "hydrogen_bonds_accepted": 0}, {"atoms": "Si6–F7", "group": "F", "length_ang": 1.703, "bond_order": 0.5, "charge": -0.66, "hydrogen_bonds_accepted": 0, "angle_from_the_leaving_atom": 91}, {"atoms": "Si6–F8", "group": "F", "length_ang": 1.706, "bond_order": 0.51, "charge": -0.66, "hydrogen_bonds_accepted": 0, "angle_from_the_leaving_atom": 90}, {"atoms": "Si6–F9", "group": "F", "length_ang": 1.707, "bond_order": 0.5, "charge": -0.66, "hydrogen_bonds_accepted": 0, "angle_from_the_leaving_atom": 178}, {"atoms": "Si6–F10", "group": "F", "length_ang": 1.762, "bond_order": 0.44, "charge": -0.62, "hydrogen_bonds_accepted": 1, "angle_from_the_leaving_atom": 89}, {"atoms": "Si6–O13", "group": "OH", "length_ang": 1.774, "bond_order": 0.54, "charge": -0.89, "hydrogen_bonds_accepted": 1, "angle_from_the_leaving_atom": 89}]}, {"point": "saddle 4", "what": "Between the two ends of its descents, Si6–O5 breaks.", "unstable_mode_per_cm": "70i", "that_mode_mostly_changes": ["O5–Si6"], "free_energy_at_25_C_kJ_per_mol": {"ωB97M-V": 19.2, "PBE0-D3(BJ)": 43.5, "r²SCAN-D4": 21.3, "LC-ωPBE-D3(BJ)": 32.7, "ωB97M-V in C-PCM": 18.6}, "energy_without_thermal_terms_by_ωB97M-V_kJ_per_mol": -78.8, "centre": "Si6", "centre's_charge": 2.02, "centre's_neighbours": [{"atoms": "Si6–O5", "group": "O(Ti), which leaves", "length_ang": 2.747, "bond_order": 0.1, "charge": -0.71, "hydrogen_bonds_accepted": 0}, {"atoms": "Si6–F7", "group": "F", "length_ang": 1.654, "bond_order": 0.57, "charge": -0.61, "hydrogen_bonds_accepted": 0, "angle_from_the_leaving_atom": 75}, {"atoms": "Si6–F8", "group": "F", "length_ang": 1.637, "bond_order": 0.58, "charge": -0.62, "hydrogen_bonds_accepted": 0, "angle_from_the_leaving_atom": 176}, {"atoms": "Si6–F9", "group": "F", "length_ang": 1.7, "bond_order": 0.5, "charge": -0.61, "hydrogen_bonds_accepted": 1, "angle_from_the_leaving_atom": 85}, {"atoms": "Si6–F10", "group": "F", "length_ang": 1.679, "bond_order": 0.54, "charge": -0.64, "hydrogen_bonds_accepted": 0, "angle_from_the_leaving_atom": 83}, {"atoms": "Si6–O13", "group": "OH", "length_ang": 1.697, "bond_order": 0.65, "charge": -0.88, "hydrogen_bonds_accepted": 1, "angle_from_the_leaving_atom": 78}]}, {"point": "the products' complex", "molecules": "TiH₆O₅ + SiHOF₄⁻ + H₂O", "free_energy_at_25_C_kJ_per_mol": {"ωB97M-V": -5.8, "PBE0-D3(BJ)": 3.1, "r²SCAN-D4": -12.3, "LC-ωPBE-D3(BJ)": 4.7, "ωB97M-V in C-PCM": -14.2}, "energy_without_thermal_terms_by_ωB97M-V_kJ_per_mol": -97.2, "centre": "Si6", "centre's_charge": 2.04, "centre's_neighbours": [{"atoms": "Si6–O5", "group": "OH(Ti), which leaves", "length_ang": 4.382, "bond_order": 0, "charge": -0.81, "hydrogen_bonds_accepted": 0}, {"atoms": "Si6–F7", "group": "F", "length_ang": 1.683, "bond_order": 0.53, "charge": -0.65, "hydrogen_bonds_accepted": 0}, {"atoms": "Si6–F8", "group": "F", "length_ang": 1.729, "bond_order": 0.48, "charge": -0.62, "hydrogen_bonds_accepted": 1}, {"atoms": "Si6–F9", "group": "F", "length_ang": 1.635, "bond_order": 0.59, "charge": -0.6, "hydrogen_bonds_accepted": 0}, {"atoms": "Si6–F10", "group": "F", "length_ang": 1.637, "bond_order": 0.59, "charge": -0.61, "hydrogen_bonds_accepted": 0}, {"atoms": "Si6–O13", "group": "OH", "length_ang": 1.651, "bond_order": 0.72, "charge": -0.91, "hydrogen_bonds_accepted": 1}]}], "barrier": {"at_25_C_kJ_per_mol": {"ωB97M-V": 41.9, "PBE0-D3(BJ)": 65.9, "r²SCAN-D4": 51.6, "LC-ωPBE-D3(BJ)": 48.3, "ωB97M-V in C-PCM": 49.3}, "range_over_the_methods_kJ_per_mol": 24.0, "that_range_as_percent_of_ωB97M-V's_barrier": 57, "by_ωB97M-V_it_runs": "from intermediate 1 to saddle 4", "its_parts_by_ωB97M-V_kJ_per_mol": {"energy_in_a_vacuum": 110.8, "the_continuum": -80.8, "zero_point_energy": 4.8, "thermal_enthalpy": -2.6, "minus_T_times_entropy": 9.6}, "the_same_rise_by_the_structures'_B3LYP-D4_kJ_per_mol": 66.0}, "rates": [{"celsius": 25, "barrier_by_ωB97M-V_kJ_per_mol": 41.9, "log10_of_the_rate_per_second_with_1_mol_per_L_of_etchant": {"ωB97M-V": 5.5, "PBE0-D3(BJ)": 1.3, "r²SCAN-D4": 3.7, "LC-ωPBE-D3(BJ)": 4.3, "ωB97M-V in C-PCM": 4.2}}, {"celsius": 80, "barrier_by_ωB97M-V_kJ_per_mol": 43.1, "log10_of_the_rate_per_second_with_1_mol_per_L_of_etchant": {"ωB97M-V": 6.5, "PBE0-D3(BJ)": 2.9, "r²SCAN-D4": 5.1, "LC-ωPBE-D3(BJ)": 5.5, "ωB97M-V in C-PCM": 5.4}}], "another_path": {"mechanism": "associative: the centre takes a new group, and the bond breaks afterwards", "points": ["the reactants' complex", "saddle 1", "intermediate 1", {"point": "saddle 5", "what": "Between the two ends of its descents, H17 moves from O12 to O5, H18 moves from O11 to O13 and H20 moves from O13 to O12.", "unstable_mode_per_cm": "687i", "that_mode_mostly_changes": ["O12–H20", "O13–H20"], "free_energy_at_25_C_kJ_per_mol": {"ωB97M-V": 32.5, "PBE0-D3(BJ)": 36.1, "r²SCAN-D4": 15.3, "LC-ωPBE-D3(BJ)": 36.9, "ωB97M-V in C-PCM": 34.3}, "energy_without_thermal_terms_by_ωB97M-V_kJ_per_mol": -46.6, "centre": "Si6", "centre's_charge": 2.02, "centre's_neighbours": [{"atoms": "Si6–O5", "group": "O(Ti), which leaves", "length_ang": 1.642, "bond_order": 0.74, "charge": -0.95, "hydrogen_bonds_accepted": 1}, {"atoms": "Si6–F7", "group": "F", "length_ang": 1.724, "bond_order": 0.48, "charge": -0.64, "hydrogen_bonds_accepted": 0, "angle_from_the_leaving_atom": 92}, {"atoms": "Si6–F8", "group": "F", "length_ang": 1.698, "bond_order": 0.51, "charge": -0.65, "hydrogen_bonds_accepted": 0, "angle_from_the_leaving_atom": 93}, {"atoms": "Si6–F9", "group": "F", "length_ang": 1.643, "bond_order": 0.58, "charge": -0.61, "hydrogen_bonds_accepted": 0, "angle_from_the_leaving_atom": 121}, {"atoms": "Si6–F10", "group": "F", "length_ang": 1.643, "bond_order": 0.58, "charge": -0.61, "hydrogen_bonds_accepted": 0, "angle_from_the_leaving_atom": 122}], "other_changing_bonds": [{"atoms": "O5–H17", "length_ang": 1.518, "bond_order": 0.18}, {"atoms": "O11–H18", "length_ang": 1.465, "bond_order": 0.23}, {"atoms": "O12–H17", "length_ang": 1.034, "bond_order": 0.65}, {"atoms": "O12–H20", "length_ang": 1.218, "bond_order": 0.41}, {"atoms": "O13–H18", "length_ang": 1.045, "bond_order": 0.61}, {"atoms": "O13–H20", "length_ang": 1.2, "bond_order": 0.43}]}, {"point": "intermediate 4", "what": "an adduct", "molecules": "SiTiH₅O₅F₄⁻ + 2 H₂O", "free_energy_at_25_C_kJ_per_mol": {"ωB97M-V": -6.0, "PBE0-D3(BJ)": 4.4, "r²SCAN-D4": -11.6, "LC-ωPBE-D3(BJ)": 5.8, "ωB97M-V in C-PCM": -16.7}, "energy_without_thermal_terms_by_ωB97M-V_kJ_per_mol": -97.6, "centre": "Si6", "centre's_charge": 2.05, "centre's_neighbours": [{"atoms": "Si6–O5", "group": "OH(Ti), which leaves", "length_ang": 1.671, "bond_order": 0.67, "charge": -0.88, "hydrogen_bonds_accepted": 0}, {"atoms": "Si6–F7", "group": "F", "length_ang": 1.634, "bond_order": 0.6, "charge": -0.6, "hydrogen_bonds_accepted": 0, "angle_from_the_leaving_atom": 122}, {"atoms": "Si6–F8", "group": "F", "length_ang": 1.686, "bond_order": 0.53, "charge": -0.64, "hydrogen_bonds_accepted": 0, "angle_from_the_leaving_atom": 92}, {"atoms": "Si6–F9", "group": "F", "length_ang": 1.635, "bond_order": 0.6, "charge": -0.6, "hydrogen_bonds_accepted": 0, "angle_from_the_leaving_atom": 121}, {"atoms": "Si6–F10", "group": "F", "length_ang": 1.701, "bond_order": 0.5, "charge": -0.62, "hydrogen_bonds_accepted": 1, "angle_from_the_leaving_atom": 90}]}, {"point": "saddle 6", "what": "Between the two ends of its descents, Si6–O13 forms.", "unstable_mode_per_cm": "69i", "that_mode_mostly_changes": ["Si6–O13"], "free_energy_at_25_C_kJ_per_mol": {"ωB97M-V": 9.0, "PBE0-D3(BJ)": 23.8, "r²SCAN-D4": 4.8, "LC-ωPBE-D3(BJ)": 22.6, "ωB97M-V in C-PCM": -3.6}, "energy_without_thermal_terms_by_ωB97M-V_kJ_per_mol": -80.1, "centre": "Si6", "centre's_charge": 2.03, "centre's_neighbours": [{"atoms": "Si6–O5", "group": "OH(Ti), which leaves", "length_ang": 1.698, "bond_order": 0.64, "charge": -0.86, "hydrogen_bonds_accepted": 0}, {"atoms": "Si6–F7", "group": "F", "length_ang": 1.651, "bond_order": 0.58, "charge": -0.61, "hydrogen_bonds_accepted": 0, "angle_from_the_leaving_atom": 148}, {"atoms": "Si6–F8", "group": "F", "length_ang": 1.679, "bond_order": 0.54, "charge": -0.64, "hydrogen_bonds_accepted": 0, "angle_from_the_leaving_atom": 90}, {"atoms": "Si6–F9", "group": "F", "length_ang": 1.633, "bond_order": 0.58, "charge": -0.61, "hydrogen_bonds_accepted": 0, "angle_from_the_leaving_atom": 107}, {"atoms": "Si6–F10", "group": "F", "length_ang": 1.689, "bond_order": 0.51, "charge": -0.61, "hydrogen_bonds_accepted": 1, "angle_from_the_leaving_atom": 88}, {"atoms": "Si6–O13", "group": "OH₂", "length_ang": 2.824, "bond_order": 0.07, "charge": -0.73, "hydrogen_bonds_accepted": 1, "angle_from_the_leaving_atom": 74}]}, {"point": "intermediate 5", "what": "an adduct", "molecules": "SiTiH₇O₆F₄⁻ + H₂O", "free_energy_at_25_C_kJ_per_mol": {"ωB97M-V": -11.4, "PBE0-D3(BJ)": 3.5, "r²SCAN-D4": -16.7, "LC-ωPBE-D3(BJ)": -1.2, "ωB97M-V in C-PCM": -25.4}, "energy_without_thermal_terms_by_ωB97M-V_kJ_per_mol": -110.7, "centre": "Si6", "centre's_charge": 1.98, "centre's_neighbours": [{"atoms": "Si6–O5", "group": "OH(Ti), which leaves", "length_ang": 1.768, "bond_order": 0.52, "charge": -0.86, "hydrogen_bonds_accepted": 0}, {"atoms": "Si6–F7", "group": "F", "length_ang": 1.685, "bond_order": 0.53, "charge": -0.64, "hydrogen_bonds_accepted": 0, "angle_from_the_leaving_atom": 172}, {"atoms": "Si6–F8", "group": "F", "length_ang": 1.71, "bond_order": 0.48, "charge": -0.62, "hydrogen_bonds_accepted": 1, "angle_from_the_leaving_atom": 89}, {"atoms": "Si6–F9", "group": "F", "length_ang": 1.679, "bond_order": 0.53, "charge": -0.64, "hydrogen_bonds_accepted": 0, "angle_from_the_leaving_atom": 94}, {"atoms": "Si6–F10", "group": "F", "length_ang": 1.688, "bond_order": 0.52, "charge": -0.65, "hydrogen_bonds_accepted": 0, "angle_from_the_leaving_atom": 90}, {"atoms": "Si6–O13", "group": "OH₂", "length_ang": 1.919, "bond_order": 0.38, "charge": -0.71, "hydrogen_bonds_accepted": 0, "angle_from_the_leaving_atom": 87}]}, {"point": "saddle 7", "what": "Between the two ends of its descents, H19 moves from O12 to O3.", "unstable_mode_per_cm": "597i", "that_mode_mostly_changes": ["O12–H19", "O3–H19"], "free_energy_at_25_C_kJ_per_mol": {"ωB97M-V": -17.9, "PBE0-D3(BJ)": -5.2, "r²SCAN-D4": -28.1, "LC-ωPBE-D3(BJ)": -11.3, "ωB97M-V in C-PCM": -30.3}, "energy_without_thermal_terms_by_ωB97M-V_kJ_per_mol": -105.7, "note": "By ωB97M-V, with the thermal terms, it lies under a neighbouring minimum, and so is no barrier from that side.", "centre": "Si6", "centre's_charge": 1.97, "centre's_neighbours": [{"atoms": "Si6–O5", "group": "OH(Ti), which leaves", "length_ang": 1.801, "bond_order": 0.48, "charge": -0.83, "hydrogen_bonds_accepted": 0}, {"atoms": "Si6–F7", "group": "F", "length_ang": 1.694, "bond_order": 0.5, "charge": -0.65, "hydrogen_bonds_accepted": 0, "angle_from_the_leaving_atom": 89}, {"atoms": "Si6–F8", "group": "F", "length_ang": 1.697, "bond_order": 0.51, "charge": -0.65, "hydrogen_bonds_accepted": 0, "angle_from_the_leaving_atom": 89}, {"atoms": "Si6–F9", "group": "F", "length_ang": 1.69, "bond_order": 0.52, "charge": -0.65, "hydrogen_bonds_accepted": 0, "angle_from_the_leaving_atom": 177}, {"atoms": "Si6–F10", "group": "F", "length_ang": 1.72, "bond_order": 0.49, "charge": -0.61, "hydrogen_bonds_accepted": 1, "angle_from_the_leaving_atom": 91}, {"atoms": "Si6–O12", "group": "OH", "length_ang": 1.82, "bond_order": 0.47, "charge": -0.8, "hydrogen_bonds_accepted": 1, "angle_from_the_leaving_atom": 87}], "other_changing_bonds": [{"atoms": "O3–H19", "length_ang": 1.182, "bond_order": 0.44}, {"atoms": "O12–H19", "length_ang": 1.226, "bond_order": 0.4}]}, {"point": "intermediate 6", "what": "an adduct", "molecules": "SiTiH₇O₆F₄⁻ + H₂O", "free_energy_at_25_C_kJ_per_mol": {"ωB97M-V": -19.6, "PBE0-D3(BJ)": 0.5, "r²SCAN-D4": -18.9, "LC-ωPBE-D3(BJ)": -14.4, "ωB97M-V in C-PCM": -22.7}, "energy_without_thermal_terms_by_ωB97M-V_kJ_per_mol": -124.2, "centre": "Si6", "centre's_charge": 1.96, "centre's_neighbours": [{"atoms": "Si6–O5", "group": "OH(Ti), which leaves", "length_ang": 1.839, "bond_order": 0.45, "charge": -0.82, "hydrogen_bonds_accepted": 0}, {"atoms": "Si6–F7", "group": "F", "length_ang": 1.693, "bond_order": 0.51, "charge": -0.65, "hydrogen_bonds_accepted": 0, "angle_from_the_leaving_atom": 90}, {"atoms": "Si6–F8", "group": "F", "length_ang": 1.699, "bond_order": 0.51, "charge": -0.65, "hydrogen_bonds_accepted": 0, "angle_from_the_leaving_atom": 89}, {"atoms": "Si6–F9", "group": "F", "length_ang": 1.691, "bond_order": 0.52, "charge": -0.65, "hydrogen_bonds_accepted": 0, "angle_from_the_leaving_atom": 176}, {"atoms": "Si6–F10", "group": "F", "length_ang": 1.738, "bond_order": 0.44, "charge": -0.61, "hydrogen_bonds_accepted": 1, "angle_from_the_leaving_atom": 84}, {"atoms": "Si6–O12", "group": "OH", "length_ang": 1.772, "bond_order": 0.54, "charge": -0.88, "hydrogen_bonds_accepted": 1, "angle_from_the_leaving_atom": 90}]}, {"point": "saddle 8", "what": "Between the two ends of its descents, Si6–O5 breaks.", "unstable_mode_per_cm": "94i", "that_mode_mostly_changes": ["O5–Si6"], "free_energy_at_25_C_kJ_per_mol": {"ωB97M-V": 11.5, "PBE0-D3(BJ)": 32.2, "r²SCAN-D4": 7.9, "LC-ωPBE-D3(BJ)": 27.9, "ωB97M-V in C-PCM": 4.1}, "energy_without_thermal_terms_by_ωB97M-V_kJ_per_mol": -80.2, "centre": "Si6", "centre's_charge": 2.03, "centre's_neighbours": [{"atoms": "Si6–O5", "group": "OH(Ti), which leaves", "length_ang": 2.87, "bond_order": 0.07, "charge": -0.84, "hydrogen_bonds_accepted": 0}, {"atoms": "Si6–F7", "group": "F", "length_ang": 1.698, "bond_order": 0.5, "charge": -0.61, "hydrogen_bonds_accepted": 1, "angle_from_the_leaving_atom": 84}, {"atoms": "Si6–F8", "group": "F", "length_ang": 1.652, "bond_order": 0.58, "charge": -0.61, "hydrogen_bonds_accepted": 0, "angle_from_the_leaving_atom": 70}, {"atoms": "Si6–F9", "group": "F", "length_ang": 1.632, "bond_order": 0.59, "charge": -0.61, "hydrogen_bonds_accepted": 0, "angle_from_the_leaving_atom": 174}, {"atoms": "Si6–F10", "group": "F", "length_ang": 1.684, "bond_order": 0.53, "charge": -0.64, "hydrogen_bonds_accepted": 0, "angle_from_the_leaving_atom": 86}, {"atoms": "Si6–O13", "group": "OH", "length_ang": 1.687, "bond_order": 0.66, "charge": -0.88, "hydrogen_bonds_accepted": 1, "angle_from_the_leaving_atom": 77}]}, "the products' complex"], "barrier_at_25_C_kJ_per_mol": {"ωB97M-V": 55.1, "PBE0-D3(BJ)": 58.4, "r²SCAN-D4": 45.6, "LC-ωPBE-D3(BJ)": 52.5, "ωB97M-V in C-PCM": 65.0}}, "ways_into_side_wells": [{"from": "intermediate 3", "to": "an adduct", "point": "saddle 9", "what": "Between the two ends of its descents, Si6–F10 breaks and H22 moves from O11 to F10.", "unstable_mode_per_cm": "33i", "that_mode_mostly_changes": ["Si6–F10"], "free_energy_at_25_C_kJ_per_mol": {"ωB97M-V": 26.7, "PBE0-D3(BJ)": 41.1, "r²SCAN-D4": 18.9, "LC-ωPBE-D3(BJ)": 35.6, "ωB97M-V in C-PCM": 16.8}, "energy_without_thermal_terms_by_ωB97M-V_kJ_per_mol": -63.0, "centre": "Si6", "centre's_charge": 1.99, "centre's_neighbours": [{"atoms": "Si6–O5", "group": "O(Ti), which leaves", "length_ang": 1.7, "bond_order": 0.62, "charge": -0.81, "hydrogen_bonds_accepted": 0}, {"atoms": "Si6–F7", "group": "F", "length_ang": 1.691, "bond_order": 0.54, "charge": -0.64, "hydrogen_bonds_accepted": 0, "angle_from_the_leaving_atom": 161}, {"atoms": "Si6–F8", "group": "F", "length_ang": 1.676, "bond_order": 0.55, "charge": -0.63, "hydrogen_bonds_accepted": 0, "angle_from_the_leaving_atom": 89}, {"atoms": "Si6–F9", "group": "F", "length_ang": 1.64, "bond_order": 0.57, "charge": -0.62, "hydrogen_bonds_accepted": 0, "angle_from_the_leaving_atom": 101}, {"atoms": "Si6–F10", "group": "FH", "length_ang": 2.898, "bond_order": 0.05, "charge": -0.63, "hydrogen_bonds_accepted": 0, "angle_from_the_leaving_atom": 80}, {"atoms": "Si6–O13", "group": "OH", "length_ang": 1.715, "bond_order": 0.63, "charge": -0.88, "hydrogen_bonds_accepted": 1, "angle_from_the_leaving_atom": 89}], "other_changing_bonds": [{"atoms": "F10–H22", "length_ang": 1.078, "bond_order": 0.47}, {"atoms": "O11–H22", "length_ang": 1.284, "bond_order": 0.35}]}, {"from": "intermediate 6", "to": "intermediate 3", "point": "saddle 10", "what": "Between the two ends of its descents, H19 moves from O11 to O12 and H22 moves from O5 to O11.", "unstable_mode_per_cm": "499i", "that_mode_mostly_changes": ["O5–H22", "O11–H22"], "free_energy_at_25_C_kJ_per_mol": {"ωB97M-V": 38.0, "PBE0-D3(BJ)": 39.7, "r²SCAN-D4": 19.9, "LC-ωPBE-D3(BJ)": 42.0, "ωB97M-V in C-PCM": 40.0}, "energy_without_thermal_terms_by_ωB97M-V_kJ_per_mol": -52.5, "centre": "Si6", "centre's_charge": 1.95, "centre's_neighbours": [{"atoms": "Si6–O5", "group": "O(Ti), which leaves", "length_ang": 1.859, "bond_order": 0.45, "charge": -0.81, "hydrogen_bonds_accepted": 1}, {"atoms": "Si6–F7", "group": "F", "length_ang": 1.713, "bond_order": 0.5, "charge": -0.65, "hydrogen_bonds_accepted": 0, "angle_from_the_leaving_atom": 87}, {"atoms": "Si6–F8", "group": "F", "length_ang": 1.703, "bond_order": 0.5, "charge": -0.66, "hydrogen_bonds_accepted": 0, "angle_from_the_leaving_atom": 90}, {"atoms": "Si6–F9", "group": "F", "length_ang": 1.723, "bond_order": 0.47, "charge": -0.63, "hydrogen_bonds_accepted": 1, "angle_from_the_leaving_atom": 88}, {"atoms": "Si6–F10", "group": "F", "length_ang": 1.703, "bond_order": 0.51, "charge": -0.65, "hydrogen_bonds_accepted": 0, "angle_from_the_leaving_atom": 176}, {"atoms": "Si6–O13", "group": "OH", "length_ang": 1.763, "bond_order": 0.55, "charge": -0.89, "hydrogen_bonds_accepted": 1, "angle_from_the_leaving_atom": 92}], "other_changing_bonds": [{"atoms": "O5–H22", "length_ang": 1.296, "bond_order": 0.33}, {"atoms": "O11–H19", "length_ang": 1.023, "bond_order": 0.66}, {"atoms": "O11–H22", "length_ang": 1.145, "bond_order": 0.48}, {"atoms": "O12–H19", "length_ang": 1.592, "bond_order": 0.17}]}], "net_reaction": {"about": "That bond's reaction with the neutral reagent, between separate molecules in the continuum with no explicit water, each at 1 mol/L but for water, which is pure. Against eight measured equilibria, ωB97M-V's net reactions are 28 kJ/mol (109%) too favourable for the four in which HF replaces a borate's OH, and 6 (47%) off on average for the rest. Against the NBS tables (Wagman et al., J. Phys. Chem. Ref. Data 11, Suppl. 2, 1982), ωB97M-V in SMD hydrates a lone HF 14 kJ/mol (43%) too weakly, and a water 4 kJ/mol (16%) too strongly, which by itself makes the side with HF too high.", "smiles": "F + [OH][Ti]([OH])([OH])[O][Si](F)(F)F >> F[Si](F)(F)F + [OH][Ti]([OH])([OH])[OH]", "free_energy_at_25_C_kJ_per_mol": {"ωB97M-V": 5.2, "PBE0-D3(BJ)": 6.8, "r²SCAN-D4": 0.1, "LC-ωPBE-D3(BJ)": 9.8, "CCSD(T)": 4.2, "ωB97M-V in C-PCM": 6.6}, "energy_without_thermal_terms_by_ωB97M-V_kJ_per_mol": 15.6}, "other_saddles_or_held_points": {"about": "These are the structures' own B3LYP-D4 energies, with no thermal terms, above the reactants' complex. None is on the paths above.", "list": [{"between": ["intermediate 2", "a side reaction's product"], "is_a_saddle": true, "energy_kJ_per_mol": 27.6, "changing_bonds_ang": ["Ti–F 2.68", "O–H 1.47", "O–H 1.50", "O–H 1.04", "O–H 1.23", "O–H 1.19", "O–H 1.05"]}, {"between": ["the reactants' complex", "an adduct"], "is_a_saddle": true, "energy_kJ_per_mol": 34.8, "changing_bonds_ang": ["Si–O 2.64"]}, {"between": ["the products' complex", "intermediate 2"], "is_a_saddle": true, "energy_kJ_per_mol": 38.8, "changing_bonds_ang": ["O–H 1.04", "O–Si 2.56", "O–H 1.49"]}]}, "starts_in_the_search": 8943, "series": ["SiF₃ bound to a metal through O, in which what changes is the group that leaves", "SiF₃–OTi(OH)₃ with each etchant"], "structures_ang": {"the separate cluster": ["O 0.772 2.163 -0.093", "Ti 0.915 0.381 -0.289", "O 1.230 -0.033 -2.012", "O 2.234 -0.257 0.756", "O -0.693 -0.412 0.230", "Si -2.102 -0.940 0.669", "F -2.345 -2.458 0.258", "F -3.302 -0.117 0.026", "F -2.325 -0.876 2.243", "H 1.298 2.731 0.494", "H 1.310 0.589 -2.754", "H 3.007 -0.771 0.471"], "the reactants' complex": ["O -2.340 0.679 1.140", "Ti -1.429 -0.338 -0.159", "O 0.278 -0.979 -1.411", "O -2.629 -1.087 -1.013", "O -0.808 -1.791 1.033", "Si 0.207 -2.097 2.179", "F 0.187 -1.066 3.401", "F 1.738 -2.164 1.721", "F -0.056 -3.519 2.865", "F 0.838 2.659 -0.889", "O 2.161 0.782 -2.082", "O -1.217 1.353 -1.427", "O 0.560 0.856 0.990", "H 0.759 1.616 0.385", "H 1.018 -0.346 -1.645", "H -3.309 0.667 1.128", "H 3.000 0.629 -1.623", "H 1.754 1.578 -1.637", "H -0.399 1.945 -1.262", "H -1.241 1.162 -2.378", "H 0.702 -1.800 -1.119", "H 0.226 1.262 1.803"], "saddle 1": ["O 2.158 -1.826 -0.592", "Ti 1.412 -0.138 -0.382", "O 0.611 -0.951 1.554", "O 2.819 0.574 0.626", "O -0.374 -0.572 -1.013", "Si -1.741 -0.355 -1.751", "F -2.007 1.031 -2.508", "F -1.735 -1.351 -3.036", "F -3.083 -0.868 -1.044", "F -2.077 1.268 0.104", "O -1.938 -0.364 2.073", "O 0.365 1.660 0.270", "O 1.890 0.579 -2.025", "H 2.046 -2.474 0.120", "H -0.348 -0.756 1.768", "H 2.821 1.462 1.012", "H -2.520 -1.120 1.906", "H -2.088 0.265 1.307", "H -0.652 1.557 0.228", "H 0.578 2.009 1.148", "H 1.121 -0.666 2.327", "H 2.741 1.038 -2.092"], "intermediate 1": ["O 1.080 0.973 -2.160", "Ti -0.060 -0.124 -1.277", "O -0.313 -1.635 -2.226", "O -1.639 0.794 -0.995", "O 0.607 -0.571 0.345", "Si 0.509 -0.927 1.940", "F -0.948 -1.024 2.676", "F 0.428 -2.614 1.640", "F 1.864 -1.194 2.816", "F 0.589 0.722 2.398", "O -0.656 2.674 0.871", "O 1.416 3.302 -0.821", "O -0.358 -3.847 -0.680", "H 1.265 1.862 -1.746", "H -0.378 -2.500 -1.732", "H -2.504 0.361 -0.914", "H -0.230 2.037 1.480", "H -1.167 2.100 0.260", "H 1.185 4.098 -1.323", "H 0.663 3.165 -0.190", "H -0.111 -3.436 0.176", "H -1.243 -4.215 -0.537"], "saddle 2": ["O 0.503 -1.246 1.904", "Ti 1.302 -0.660 0.306", "O 1.182 -2.181 -0.681", "O 3.149 -0.456 0.223", "O 0.246 0.451 -0.640", "Si -0.996 1.521 -0.915", "F -1.841 0.327 -1.787", "F -2.470 2.159 -0.521", "F -0.564 2.397 -2.224", "F -0.325 2.603 0.226", "O -0.968 -2.207 -2.350", "O 1.526 1.258 1.654", "O -1.901 0.171 1.378", "H 0.253 -2.183 1.951", "H -0.737 -2.237 -3.291", "H 3.527 0.309 0.685", "H -1.124 -0.328 1.710", "H 0.870 1.890 1.287", "H -1.275 -1.288 -2.193", "H -2.039 0.874 2.029", "H 1.253 1.101 2.572", "H 0.431 -2.275 -1.324"], "intermediate 2": ["O 2.284 0.085 0.841", "Ti 1.515 0.401 -0.829", "O 0.774 2.111 -0.883", "O 2.768 0.210 -2.152", "O 0.200 -0.708 -0.980", "Si -1.337 -1.532 -0.681", "F -2.150 -0.329 -1.552", "F -1.124 -2.504 -2.043", "F -0.552 -2.632 0.339", "F -2.823 -2.273 -0.329", "O 0.356 -0.525 2.651", "O -1.592 2.170 0.440", "O -1.584 -0.448 0.848", "H 3.109 0.525 1.103", "H 1.335 2.901 -0.950", "H 2.722 -0.435 -2.875", "H -1.650 0.537 0.660", "H 1.137 -0.327 2.074", "H 0.518 -1.412 3.006", "H -0.749 2.260 -0.075", "H -2.292 2.465 -0.162", "H -0.868 -0.542 1.548"], "saddle 3": ["O 2.072 0.525 1.225", "Ti 0.773 1.240 -0.145", "O -0.677 1.752 -1.698", "O 2.085 1.941 -1.235", "O 0.142 -0.380 -0.313", "Si -0.186 -1.927 0.451", "F -0.443 -3.420 1.222", "F 0.557 -2.732 -0.849", "F -0.928 -1.138 1.774", "F -1.713 -2.031 -0.340", "O -0.027 2.445 0.998", "O 1.444 -1.797 1.292", "O -2.814 0.185 -1.429", "H 3.016 0.694 1.084", "H -0.920 2.686 -1.790", "H -3.458 0.515 -0.783", "H 1.437 -2.145 2.196", "H -0.762 2.204 1.583", "H 1.841 -0.667 1.315", "H 2.516 1.436 -1.943", "H -2.427 -0.620 -1.014", "H -1.529 1.234 -1.602"], "intermediate 3": ["O -0.015 -1.580 -0.768", "Ti 0.735 0.494 -0.885", "O 0.938 2.256 -1.456", "O 2.448 -0.165 -1.177", "O 0.581 0.579 0.837", "Si -0.214 0.130 2.373", "F 1.298 -0.223 3.073", "F -0.090 1.745 2.907", "F -1.029 -0.294 3.812", "F -1.770 0.541 1.657", "O -1.488 0.777 -0.924", "O 0.293 0.055 -3.047", "O -0.371 -1.529 1.764", "H -0.195 -1.682 0.234", "H 0.588 2.984 -0.920", "H 2.911 -0.633 -0.465", "H -1.151 -1.979 2.116", "H -1.985 0.109 -1.421", "H -1.766 0.684 0.023", "H 0.661 -2.238 -0.993", "H -0.208 0.746 -3.509", "H -0.173 -0.776 -3.232"], "saddle 4": ["O 1.123 -1.275 0.196", "Ti -0.600 -0.269 1.131", "O 0.143 -0.560 2.854", "O -1.361 -0.857 -0.918", "O -0.028 1.219 0.652", "Si 1.189 1.939 -1.703", "F -0.186 2.856 -1.636", "F 1.840 2.438 -3.120", "F 0.251 0.700 -2.391", "F 1.957 3.074 -0.732", "O -2.430 0.009 1.573", "O -1.157 -2.653 1.358", "O 2.228 0.722 -1.139", "H 0.939 -2.046 -0.362", "H 0.813 0.062 3.173", "H -0.850 -0.333 -1.574", "H 2.921 1.060 -0.553", "H -2.813 0.878 1.381", "H -2.287 -0.593 -1.034", "H -1.998 -2.880 0.932", "H -1.278 -2.890 2.291", "H 1.585 -0.601 -0.380"], "the products' complex": ["O -2.215 2.690 1.047", "Ti -1.347 1.060 0.995", "O -2.190 0.343 2.475", "O -0.733 1.827 -1.036", "O 0.372 1.157 1.559", "Si 1.631 -1.117 -1.969", "F 2.880 -2.125 -1.462", "F 0.404 -0.054 -2.562", "F 1.623 -1.855 -3.428", "F 2.607 0.187 -1.799", "O -1.687 -0.421 -0.134", "O 1.671 -1.225 1.790", "O 0.672 -1.628 -0.726", "H -2.452 3.182 0.246", "H -1.859 -0.452 2.923", "H -0.291 1.169 -1.619", "H -0.207 -1.182 -0.612", "H -0.155 2.605 -1.019", "H -2.190 -1.141 0.277", "H 1.244 -1.815 2.429", "H 1.342 -1.519 0.906", "H 0.879 0.315 1.718"], "saddle 5": ["O 0.129 3.312 -0.826", "Ti -0.055 1.034 -0.360", "O -1.843 1.415 -0.894", "O 1.643 1.072 -1.218", "O -0.219 -0.919 -0.423", "Si -0.459 -1.799 -1.788", "F -0.537 -0.376 -2.757", "F -0.402 -3.279 -0.958", "F -1.971 -2.179 -2.307", "F 0.799 -2.302 -2.718", "O 0.074 1.329 1.304", "O -0.071 -2.127 1.818", "O 0.228 -0.219 3.262", "H 0.959 3.713 -0.521", "H -2.051 1.160 -1.806", "H 2.340 1.625 -0.836", "H -0.121 -1.684 0.885", "H 0.192 0.503 2.508", "H 0.701 -2.716 1.808", "H 0.119 -1.217 2.604", "H 1.120 -0.187 3.646", "H -0.576 3.840 -0.420"], "intermediate 4": ["O -1.494 -1.242 2.121", "Ti -1.048 -1.363 0.335", "O -2.314 -2.606 -0.137", "O -1.559 0.036 -0.797", "O 0.546 0.245 0.905", "Si 0.492 1.796 1.526", "F -0.460 2.952 0.874", "F 1.772 2.290 0.545", "F 1.356 2.205 2.853", "F -0.795 1.339 2.540", "O 0.430 -2.348 -0.117", "O 2.253 -0.471 -1.073", "O 0.424 0.912 -2.500", "H -1.282 -0.375 2.522", "H -3.240 -2.525 0.142", "H -2.366 -0.105 -1.319", "H 3.173 -0.181 -1.150", "H 1.222 -1.911 -0.495", "H 1.729 0.045 -1.740", "H -0.320 0.617 -1.918", "H 0.193 0.594 -3.385", "H 1.291 0.098 0.268"], "saddle 6": ["O -1.106 -0.598 -1.664", "Ti -1.058 -1.459 -0.052", "O -2.025 -2.956 -0.515", "O 0.533 -2.383 0.393", "O 0.246 0.299 0.560", "Si 0.081 1.924 1.022", "F -0.152 3.496 0.576", "F 1.728 2.148 0.785", "F 0.143 1.977 2.654", "F -1.594 1.727 0.947", "O -2.171 -0.896 1.297", "O 2.698 -0.865 0.038", "O -0.027 1.917 -1.800", "H -0.713 0.304 -1.748", "H -1.761 -3.559 -1.227", "H 0.524 -3.349 0.316", "H 3.278 -0.874 0.814", "H -2.207 0.074 1.409", "H 2.062 -1.611 0.178", "H -0.529 2.646 -2.197", "H 0.863 1.989 -2.178", "H 1.186 0.052 0.391"], "intermediate 5": ["O -1.718 0.286 -1.730", "Ti -1.014 -1.025 -0.671", "O -2.261 -2.314 -1.034", "O 0.453 -2.034 -1.295", "O 0.530 0.356 -0.126", "Si 0.629 1.994 0.533", "F 0.569 3.488 1.309", "F -0.804 2.389 -0.312", "F 1.591 2.567 -0.717", "F 1.968 1.538 1.454", "O -1.401 -0.884 1.185", "O 2.815 -1.228 -0.323", "O -0.481 1.364 1.966", "H -1.472 1.190 -1.438", "H -2.253 -3.248 -0.775", "H 0.276 -2.922 -1.639", "H 3.395 -0.894 -1.023", "H -2.211 -1.295 1.524", "H 2.082 -1.698 -0.793", "H -1.173 1.985 2.245", "H -0.928 0.470 1.757", "H 1.409 -0.085 -0.098"], "saddle 7": ["O -2.199 -2.584 0.191", "Ti -0.792 -1.438 -0.076", "O -2.094 0.007 -0.496", "O -0.011 -1.622 1.538", "O 0.497 0.125 -0.617", "Si 0.666 1.871 -0.208", "F 0.000 1.541 1.315", "F 1.341 2.123 -1.744", "F 0.758 3.522 0.143", "F 2.239 1.602 0.433", "O 0.083 -2.345 -1.431", "O -1.008 2.109 -0.883", "O 2.456 -0.618 1.982", "H -2.998 -2.665 -0.352", "H -3.009 -0.015 -0.181", "H 2.437 0.184 1.412", "H -1.464 2.876 -0.505", "H -0.272 -3.200 -1.721", "H -1.664 1.093 -0.685", "H 0.913 -1.287 1.715", "H 3.145 -1.182 1.600", "H 0.977 -0.095 -1.429"], "intermediate 6": ["O -2.273 -1.970 -0.839", "Ti -1.035 -1.195 -0.084", "O -2.109 0.078 1.223", "O -0.426 -2.203 1.373", "O -0.712 0.565 -1.034", "Si 0.382 1.860 -0.320", "F -0.250 2.997 -1.404", "F 1.579 1.402 -1.434", "F 1.469 2.954 0.372", "F 0.885 0.578 0.740", "O 0.560 -1.993 -1.245", "O -0.854 2.253 0.888", "O 2.785 -1.206 -0.043", "H -0.786 -3.089 1.528", "H -1.688 1.017 1.181", "H 3.017 -1.774 0.708", "H -1.401 3.005 0.622", "H 0.588 -1.707 -2.172", "H -2.129 -0.194 2.154", "H 1.464 -1.790 -0.858", "H 2.274 -0.464 0.344", "H -1.341 0.877 -1.701"], "saddle 8": ["O 0.830 -1.478 -0.669", "Ti 0.259 0.454 -1.698", "O -0.082 2.219 -2.177", "O 1.986 0.344 -2.395", "O -1.050 0.395 -0.329", "Si -1.051 -0.474 2.407", "F 0.580 -0.006 2.371", "F -1.447 1.128 2.320", "F -1.048 -0.808 4.005", "F -2.678 -0.843 2.175", "O 1.534 1.372 0.217", "O -0.622 -0.480 -3.030", "O -0.594 -1.859 1.559", "H 0.345 -1.633 0.187", "H -0.951 2.610 -2.000", "H 2.828 0.231 -1.931", "H -1.345 -2.410 1.293", "H 1.250 0.893 1.024", "H 2.491 1.231 0.159", "H 1.774 -1.570 -0.471", "H -1.590 -0.550 -3.006", "H -1.417 1.233 -0.012"], "saddle 9": ["O -1.760 0.122 0.259", "Ti 0.316 -0.421 0.970", "O -0.607 -1.929 1.620", "O -0.474 0.530 2.857", "O 0.698 -0.866 -0.709", "Si 0.586 -0.730 -2.400", "F 0.537 -0.062 -3.953", "F 2.242 -0.485 -2.458", "F 0.524 -2.310 -2.837", "F 0.853 2.066 -1.689", "O 0.634 1.528 0.600", "O 1.932 -0.795 1.799", "O -1.064 -0.299 -2.222", "H -1.644 0.031 -0.734", "H -1.981 1.053 0.413", "H -0.629 -0.104 3.576", "H -1.482 0.050 -3.022", "H 0.088 2.194 1.042", "H -1.570 -1.941 1.515", "H 2.007 -0.728 2.764", "H 0.045 1.252 3.247", "H 0.748 1.842 -0.639"], "saddle 10": ["O 0.434 0.080 -2.508", "Ti -0.972 -0.467 -1.425", "O -2.292 0.736 -1.368", "O -1.645 -2.084 -1.984", "O -0.328 -0.509 0.272", "Si -0.501 0.556 1.785", "F 0.780 -0.355 2.466", "F -1.627 -0.550 2.424", "F 0.654 1.626 1.085", "F -0.564 1.501 3.202", "O 1.883 -1.527 0.267", "O 2.497 0.748 -0.773", "O -1.791 1.501 1.041", "H 0.301 0.609 -3.310", "H -2.215 1.162 -0.441", "H -1.111 -2.894 -2.025", "H -2.607 1.436 1.555", "H 2.153 -1.542 1.203", "H 2.336 -0.705 -0.143", "H 1.942 1.203 -0.103", "H 1.866 0.607 -1.518", "H 0.809 -1.132 0.299"]}, "run_times": ["search by a learned potential (OrbMol-v2) plus a model of solvation, 6 runs (10 to 22 atoms): 97 to 2,863 s each on 16 vCPUs (AMD EPYC, Intel Xeon).", "convergence of saddles, with the descents to their ends, by B3LYP-D4 in C-PCM water, in PySCF, 20 runs (22 atoms): 421 to 1,505 s each on 8 vCPUs (AMD EPYC, Intel Xeon).", "relaxation of the lowest candidates by B3LYP-D4 in C-PCM water, in PySCF, 14 runs (12 to 22 atoms): 109 to 1,750 s each on 8 vCPUs (AMD EPYC, Intel Xeon).", "vibrations by B3LYP-D4 in C-PCM water, in PySCF, 24 runs (12 to 22 atoms): 133 to 1,326 s each on 16 vCPUs (AMD EPYC, Intel Xeon).", "def2-TZVPD single points in PySCF, in four functionals in SMD water, and in ωB97M-V also in C-PCM and a vacuum, 34 runs (2 to 22 atoms): 11 to 1,877 s each on 4 vCPUs (AMD EPYC, Intel Xeon).", "relaxation of the lowest candidates by B3LYP-D4 in C-PCM water, in PySCF, 4 runs (2 to 10 atoms): 12 to 163 s each on 4 vCPUs (AMD EPYC, Intel Xeon).", "vibrations by B3LYP-D4 in C-PCM water, in PySCF, 4 runs (2 to 10 atoms): 7 to 149 s each on 4 vCPUs (AMD EPYC, Intel Xeon).", "search by a learned potential (OrbMol-v2) plus a model of solvation, 3 runs (2 to 9 atoms): 11 to 205 s each on 4 vCPUs (AMD EPYC, Intel Xeon)."]}